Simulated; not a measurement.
{"formula": "Ru2Zn2Ge", "space_group": "P4/mbm", "property": "electric field gradients and quadrupole couplings", "method": {"name": "r²SCAN", "program": "dft", "known_error": "In our tests on 74 crystals, 83 quadrupole couplings of various elements lay typically 10% from the measured ones, and within 25% four times in five, though small ones can be far off."}, "notes": ["The gradients are for atoms at rest. Vzz is the tensor's principal value of largest size. A coupling is the size of eQVzz/h, for the isotope's tabulated quadrupole moment Q (Stone, IAEA, INDC(NDS)-0833, 2021)."], "caution": "Some of these results are doubtful; see the notes after them.", "values": {"sites": {"Ru": {"Vzz_1e21_V_per_m2": 3.75, "asymmetry": 0.24, "isotope": "101Ru", "quadrupole_coupling_size_MHz": 41.7, "highest_NQR_line_MHz": 12.4}, "Zn": {"Vzz_1e21_V_per_m2": 6.19, "asymmetry": 0.81, "Vzz_axis": "at right angles to c", "isotope": "67Zn", "quadrupole_coupling_size_MHz": 18.3, "highest_NQR_line_MHz": 4.98}, "Ge": {"Vzz_1e21_V_per_m2": 26.7, "asymmetry": 0.0, "isotope": "73Ge", "quadrupole_coupling_size_MHz": 127, "highest_NQR_line_MHz": 21.1}}}, "structure": {"cell": {"a": 6.235, "c": 3.853}, "sites": [["Ru", "4g", 0.1482, 0.6482, 0], ["Zn", "4h", 0.3474, 0.8474, 0.5], ["Ge", "2a", 0, 0, 0]], "relaxed_in": "r²SCAN", "starting_structure": "a calculated one from the Alexandria database"}, "ground_state": {"method": "r²SCAN", "program": "dft", "energy_above_hull_meV_per_atom": 96, "magnetic_order": "none"}, "notes_on_the_results": {"notes": ["At Ru and Ge, a coarser mesh of k-points may change the gradient by up to a quarter, or by 0.04 × 10²¹ V/m² where it is small.", "Where the asymmetry is near 1, Vzz's sign and axis say little."]}, "run_times": {"this_property": ["r²SCAN single point with electric field gradients (10 atoms, 2,662 k-points): 27 s on 16 vCPUs (Intel Xeon).", "r²SCAN single point with electric field gradients (10 atoms, 1,200 k-points): 65 s on 4 vCPUs (Intel Xeon).", "Together these used 12 vCPU-minutes."]}}